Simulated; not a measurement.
{"formula": "AuCd3", "space_group": "P6_3cm", "property": "orbital make-up of the electronic states", "method": {"name": "r²SCAN, with Löwdin's projections of the states", "program": "our DFT code", "known_error": "In our tests on 61 crystals, our DFT code and VASP agreed within 0.05 eV on a centre and 1 point on a share nine times in ten, but another choice of orbitals often changes a share by 10 to 60% of itself, and typically moves a centre by 0.1 eV, or by 0.3 for an early metal's d and 0.7 for a metal's p."}, "notes": ["Our DFT code projects the states on free atoms' orbitals, made orthogonal by Löwdin's method, and our own script averages over energy, so counts and shares are approximate.", "A shell's centre is the mean energy of the middle 80% of its filled states, over all its element's atoms, and its marks are the means around their 10% and 90% points. Its count includes its share of the bonds, so a formally empty shell has one too.", "In our tests against measurement (in arXiv:1505.05245 and arXiv:2007.11150), r²SCAN put the d states of Zn and Cd 1.6 to 3.2 eV too high.", "Energies are from the Fermi level, and states are counted down to −12 eV, or −17 for Cd 4d. A shell may have gaps between its marks, so its centre is a mean and needn't be a level. Weight in a distant band can pull a mark far out, and the centre too.", "Densities of states are of both spins, and are converged to about 5%, except beside narrow peaks and in dips. Those at the Fermi level are averaged over about 0.1 eV, so beside a steep edge they take in its tail.", "These states are calculated without spin–orbit coupling, which would split Au 5d."], "caution": "Some of these results are doubtful; see the notes after them.", "structure": {"cell": {"a": 8.227, "c": 8.53}, "sites": [["Au", "6c", 0.3298, 0, 0], ["Cd", "2a", 0, 0, 0.0738], ["Cd", "4b", "1/3", "2/3", 0.4599], ["Cd", "6c", 0.298, 0, 0.3291], ["Cd", "6c", 0.364, 0, 0.6711]], "relaxed_in": "r²SCAN", "starting_structure": "a measured one from the Crystallography Open Database"}, "values": {"filled_shells": {"Au 5d": {"electrons_per_atom": 9.8, "centre_eV": -5.02, "lower_mark_eV": -6.1, "upper_mark_eV": -4.3}, "Cd 4d": {"electrons_per_atom": 10.0, "centre_eV": -9.41, "lower_mark_eV": -9.9, "upper_mark_eV": -8.9}}, "states_at_the_fermi_level_per_eV_per_atom": 0.2, "mean_states_per_eV_per_atom_in_ranges_from_the_fermi_level": {"−1.5 to 0 eV": 0.3, "−0.3 to 0 eV": 0.22, "0 to 0.3 eV": 0.22, "0 to 1.5 eV": 0.25}, "shares_at_the_fermi_level_percent": {"Au 5d": 4, "Cd 4d": 1, "the rest": 95}, "states_at_the_fermi_level_per_eV_per_atom_of_its_element": {"Au 5d": 0.031, "Cd 4d": 0.003}}, "ground_state": {"method": "r²SCAN", "program": "our DFT code", "energy_above_hull_meV_per_atom": 0, "magnetic_order": "none"}, "notes_on_the_results": {"notes": ["Within 1.5 eV of the Fermi level the density of states, per eV and atom and averaged over about 0.1 eV, is highest (0.40) at the upper end of that range. Within 1.5 eV of the Fermi level it is lowest (0.17) at +0.85 eV.", "The rest of the states lies in shells that aren't named, such as most elements' outer s, or in no orbital, as between the atoms. At the Fermi level it is so large that the named shells are a poor description. Most metals' empty p shells aren't projected on, so their neighbours' counts and shares take in part of that weight.", "The remaining notes are on the crystal's structure and ground state.", "Learned potentials relaxed some other structures of this formula and put them higher, and DFT didn't calculate them, so one may still be lower."]}, "run_times": {"this_property": ["Our DFT code, r²SCAN single point with density of states (24 atoms, 100 k-points, 648-point k-mesh for the density of states): 78 s on 16 vCPUs (AMD EPYC)."]}}